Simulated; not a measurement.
{"formula": "FePTe", "space_group": "P2_1/c", "property": "Seebeck coefficient against doping and temperature", "of": {"carriers": "holes"}, "method": {"name": "Boltzmann equation at a constant relaxation time, on r²SCAN's bands with spin–orbit coupling", "program": "The DFT code and BoltzTraP2 26.3.1", "known_error": "In our only tests with gaps over 1 eV in r²SCAN, on three oxides and TiCoSb, whose gaps reach 2.2 eV, it fell short of all 14 measured coefficients, typically by a third."}, "notes": ["BoltzTraP2 interpolated the bands from 334 k-points that symmetry leaves distinct, and misses further points near the edges by about 2 meV.", "Each mass is that of one parabolic band with as many holes and the same conductivity or Seebeck coefficient. Those are of the holes alone, and count the undoped crystal's own among them.", "The values without an axis are for grains of all orientations side by side. In so low a symmetry the axes are the conductivity's principal ones, which are found anew at each doping and temperature.", "While one sign of carrier conducts, the coefficient depends on how the relaxation time changes with energy, and not on its length. The second set of values has scattering in proportion to the density of states, which in doped crystals missed measurements by more, nearly always falling short, and sometimes had the wrong sign.", "Doping only moves the Fermi level in the static crystal's bands, which is crude at 10²¹ per cm³. Phonon drag and polarons are left out, and whether the crystal can be so doped or so heated isn't calculated."], "caution": "Some of these results are doubtful; see the notes after them.", "values": {"net_doping_per_cm3": [1e+18, 1e+19, 1e+20, 1e+21], "seebeck_coefficient_microvolt_per_K": {"300 K": [685, 488, 304, 151], "600 K": [796, 604, 407, 215], "900 K": [-198, 437, 447, 253]}, "seebeck_coefficient_with_scattering_by_density_of_states_microvolt_per_K": {"300 K": [523, 326, 140, 15], "600 K": [674, 480, 284, 105], "900 K": [-127, 399, 359, 172]}, "seebeck_coefficient_by_axis_microvolt_per_K": {"best conducting": {"300 K": [661, 464, 280, 131], "600 K": [778, 586, 416, 222], "900 K": [-290, 507, 453, 257]}, "second": {"300 K": [708, 511, 325, 165], "600 K": [807, 614, 389, 199], "900 K": [-34, 422, 432, 238]}, "third": {"300 K": [704, 507, 322, 167], "600 K": [805, 620, 422, 230], "900 K": [-256, 350, 461, 269]}}, "conductivity_over_relaxation_time_1e18_per_ohm_m_s": {"300 K": [0.012, 0.12, 1.2, 8.9], "600 K": [0.0063, 0.062, 0.61, 5.5], "900 K": [0.036, 0.052, 0.42, 3.9]}, "conductivity_over_relaxation_time_by_axis_1e18_per_ohm_m_s": {"best conducting": {"300 K": [0.018, 0.18, 1.6, 11], "600 K": [0.0074, 0.074, 0.73, 6.7], "900 K": [0.042, 0.06, 0.51, 4.8]}, "second": {"300 K": [0.013, 0.13, 1.2, 10], "600 K": [0.0074, 0.074, 0.73, 6.2], "900 K": [0.035, 0.057, 0.46, 4.2]}, "third": {"300 K": [0.0068, 0.068, 0.65, 5.3], "600 K": [0.0039, 0.039, 0.39, 3.5], "900 K": [0.032, 0.038, 0.28, 2.7]}}, "undoped_seebeck_coefficient_microvolt_per_K": {"600 K": -310, "900 K": -306}, "undoped_seebeck_coefficient_with_scattering_by_density_of_states_microvolt_per_K": {"600 K": -127, "900 K": -230}, "undoped_seebeck_coefficient_by_axis_microvolt_per_K": {"best conducting": {"600 K": -303, "900 K": -403}, "second": {"600 K": -518, "900 K": -154}, "third": {"600 K": -110, "900 K": -336}}, "undoped_conductivity_over_relaxation_time_1e18_per_ohm_m_s": {"600 K": 0.00075, "900 K": 0.038}, "undoped_conductivity_over_relaxation_time_by_axis_1e18_per_ohm_m_s": {"best conducting": {"600 K": 0.00082, "900 K": 0.045}, "second": {"600 K": 0.00071, "900 K": 0.035}, "third": {"600 K": 0.00071, "900 K": 0.035}}, "undoped_carriers_of_each_sign_per_cm3": {"600 K": 4.3e+16, "900 K": 2.8e+18}, "fermi_level_below_the_valence_band_top_eV": {"300 K": [-0.12, -0.06, 0.0, 0.07], "600 K": [-0.35, -0.23, -0.11, 0.01], "900 K": [-0.51, -0.41, -0.24, -0.06]}, "conductivity_mass_in_electron_masses": {"300 K": [2.3, 2.3, 2.4, 3.2], "600 K": [4.5, 4.5, 4.6, 5.1], "900 K": [6.7, 6.7, 6.8, 7.3]}, "seebeck_mass_in_electron_masses": {"300 K": [4.4, 4.5, 4.9, 6.2], "600 K": [5.5, 5.5, 5.5, 5.5], "900 K": [5.1, 5.1, 5.1, 5.0]}, "highest_power_factor_over_relaxation_time_1e10_W_per_m_K2_s": {"300 K": 20, "600 K": 25, "900 K": 25}, "doping_at_that_power_factor_per_cm3": {"300 K": 1e+21, "600 K": 1e+21, "900 K": 1e+21}, "seebeck_coefficient_at_that_power_factor_microvolt_per_K": {"300 K": 154, "600 K": 215, "900 K": 253}, "gap_of_these_bands_eV": 1.02}, "structure": {"cell": {"a": 6.048, "b": 5.938, "c": 6.032, "beta": 113.32}, "sites": [["Fe", "4e", 0.2956, 0.0172, 0.2959], ["P", "4e", 0.361, 0.1459, 0.6624], ["Te", "4e", 0.1563, 0.6246, 0.3602]], "relaxed_in": "r²SCAN", "starting_structure": "a guess, made by putting other elements into a known structure and scaling its cell"}, "ground_state": {"method": "r²SCAN", "program": "dft", "energy_above_hull_meV_per_atom": 74, "magnetic_order": "none"}, "notes_on_the_results": {"notes": ["The undoped crystal's own electrons and holes change the coefficient by 10 μV/K or more up to 10¹⁹ per cm³ at 900 K, and the second set's often at heavier doping and lower temperature too. Those values, of which some even have their sign reversed, hang on the gap, and on giving electrons and holes the same relaxation time. r²SCAN usually makes a gap too narrow.", "The bands have a gap of 1.02 eV, against a gap of 1.04 eV without spin–orbit coupling.", "Within 0.3 eV of their top, the valence bands have maxima at the zone-boundary point k = (0.5, 0, 0) (one valley), at the zone-boundary point k = (0, 0.5, 0.5) (one valley, 0.05 eV lower), at the zone-boundary point k = (0, 0.5, 0.5) (one valley, 0.08 eV lower), at a point near k = (0.46, 0, −0.33) (2 valleys, 0.09 eV lower) and further off at other points. Here k is in the reciprocal axes of the conventional cell. Valleys with a barrier of under 15 meV between them count as one.", "The undoped values hang on the gap, and the coefficient above all on the assumption that electrons and holes have the same relaxation time. At 600 K they hold only for a perfect crystal, since a real one's defects can outnumber so few carriers. At 300 K the gap is too wide for the sums to give them.", "The highest power factor is sought among the dopings of 10¹⁷ to 10²¹ per cm³ that give the coefficient the carriers' own sign, and leave the Fermi level within 0.5 eV of the gap. At 600 and 900 K it is still rising at one of those limits.", "The remaining notes are on the crystal's structure and ground state.", "The crystal's relaxation moved far from the starting structure.", "Without spin–orbit coupling, a narrow gap in r²SCAN of a compound of Sb, Te, Hg or Tl can be too wide as well as too narrow."]}, "run_times": {"this_property": ["r²SCAN+SOC single point with band energies, 4 runs (12 atoms, 48 k-points): from 15 s (bands at 12 k-points) to 61 s (bands at 146 k-points) on 16 vCPUs (Intel Xeon), summing to 2.5 min.", "BoltzTraP2, band interpolation and Boltzmann transport (12 atoms, 17 bands, 334 irreducible k-points): 10 s on 4 vCPUs (Intel Xeon).", "BoltzTraP2, band interpolation and search for valleys (12 atoms, 17 bands, 334 irreducible k-points): 5 s on 4 vCPUs (Intel Xeon).", "Together these used 41 vCPU-minutes."]}}